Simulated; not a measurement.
{"formula": "Ag2MgTiS4", "space_group": "I-4", "property": "spin–orbit splittings at the band edges", "method": {"name": "r²SCAN with spin–orbit coupling", "program": "dft", "known_error": "In our tests on 11 semiconductors with no atom heavier than tellurium, r²SCAN's split-off energies were typically 5% under the measured ones (in Carrier and Wei, arXiv:cond-mat/0403409), while its gaps are usually too narrow, and its spin splittings have had only one test against measurement (Sakano et al., arXiv:1205.3005)."}, "notes": ["The bands, and so the gap, were made self-consistent with spin–orbit coupling, with no atom moved.", "Coordinates of k are in the reciprocal axes of the conventional cell.", "The remaining notes are on the crystal's structure and ground state.", "r²SCAN puts Cu's and Ag's filled d levels too high, so such a compound's gap is typically 0.6 to 1.1 eV too narrow, and can close."], "structure": {"cell": {"a": 5.747, "c": 10.998}, "sites": [["Ag", "2a", 0, 0, 0], ["Ag", "2c", 0, 0.5, 0.25], ["Mg", "2b", 0, 0, 0.5], ["Ti", "2d", 0, 0.5, 0.75], ["S", "8g", 0.2212, 0.2632, 0.6307]], "relaxed_in": "r²SCAN", "starting_structure": "a calculated one from the Alexandria database"}, "values": {"r²SCAN_gap_without_the_coupling_eV": 1.59, "r²SCAN_gap_with_the_coupling_eV": 1.57, "valence_top_at": "near k = (0.47, 0.03, 0)", "conduction_bottom_at": "zone-boundary point k = (0, 0, 1)", "valence_spin_splitting_meV": 16, "conduction_spin_splitting_meV": 0, "conduction_spin_splitting_coefficient_α_eV_Å": "under 0.05"}, "ground_state": {"method": "r²SCAN", "program": "dft", "energy_above_hull_meV_per_atom": 27, "magnetic_order": "none"}, "notes_on_the_results": {"notes": ["Without the coupling, neither edge is a threefold level that lies clear of the other bands, so no split-off energy is given.", "Spins at the valence edge: the band's two branches lie 16 meV apart. The edge is a valley away from the k-points at which time reversal makes them meet, so it has no linear coefficient. Of such points the band comes nearest to the edge at the zone-boundary point k = (0.5, 0, 0.5), 136 meV lower, near which its branches part by 2αk, with α of 0.12 eV Å roughly along [1 3 3] and next to nothing across it.", "Spins at the conduction edge: the band's two branches lie within 1 meV of each other. Near the zone-boundary point k = (0, 0, 1) they have no splitting that is linear in k, or one with a coefficient under 0.05 eV Å. The fit gives about 0.009, which is too small to be resolved here."]}, "run_times": {"this_property": ["r²SCAN+SOC single point with band energies (8 atoms, 4×4×4 k-mesh, with a search for the band edges over many further k-points): 15 s on 16 vCPUs (AMD EPYC)."]}}